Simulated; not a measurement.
{"formula": "Pr2Fe2Si2C", "space_group": "C2/m", "property": "magnetic moments under pressure", "method": {"name": "r²SCAN, from cells of slightly less and more volume with the shape and atoms relaxed, at 0 K", "program": "our DFT code", "known_error": "In our tests of r²SCAN on three strongly magnetic metals, the net moment's fall with pressure was within 12% of the measured one in two of them, but three times too small in YFe₂, and in 29 crystals whose d ln m/d ln V was 1 or more, another meta-GGA found no magnetic order in half, and typically differed by a factor of two in the rest; none of those tests used our PAW files with 4f in the core."}, "notes": ["The remaining notes are on the crystal's structure and ground state.", "Pr is calculated as trivalent, with its 4f electrons held in the core, so their moment and levels are left out. Its PAW file is pslibrary's, regenerated with an added f projector that was set by agreement with VASP.", "r²SCAN can give a metal moments that are too large, or that the real one lacks, and can choose the wrong order."], "caution": "The crystal's structure or ground state is in some doubt; see the notes after the results.", "structure": {"cell": {"a": 11.096, "b": 4.061, "c": 7.111, "beta": 129.77}, "sites": [["Pr", "4i", 0.4426, 0, 0.7022], ["Fe", "4i", 0.1938, 0, 0.0906], ["Si", "4i", 0.1778, 0, 0.7433], ["C", "2a", 0, 0, 0]], "relaxed_in": "r²SCAN", "starting_structure": "a calculated one from the Open Quantum Materials Database"}, "values": {"log_moment_slope_with_log_volume": 1.62, "hydrostatic_bulk_modulus_GPa": 83.7}, "ground_state": {"method": "r²SCAN", "program": "our DFT code", "energy_above_hull_meV_per_atom": 0, "magnetic_order_without_4f_moments": "antiferromagnetic"}, "notes_on_the_results": {"notes": ["With 2% less and more volume (steps of 0.02 in ln V), and the shape and atoms relaxed, in the same magnetic order, the pressure changes by +1.73 and −1.61 GPa, which is a bulk modulus of 83.7 GPa. Each 1% of volume changes a by 0.32%, b by 0.18% and c by 0.24%, and the angles too.", "The integral of the spin density's size, which is 0.64 μB per atom, changes by −3.37% when squeezed and by +3.11% when stretched, so d ln m/d ln V is 1.62.", "The remaining notes are on the crystal's structure and ground state.", "In its magnetic order, a distortion strains the crystal by up to 0.4% and shifts atoms by up to 0.03 Å, which is averaged out in the structure that is given."]}, "run_times": {"this_property": ["Our DFT code, r²SCAN relaxation in a fixed cell, 9 runs (14 atoms, 420 k-points, spin-polarised): from 61 s to 2.1 min (both of those: 4 steps) on 16 vCPUs (AMD EPYC), summing to 14 min."]}}